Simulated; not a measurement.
{"formula": "Ag8Zn4Ga", "space_group": "C2/m", "property": "plasma frequency and Fermi velocity", "method": {"name": "r²SCAN", "program": "The DFT code and BoltzTraP2 26.3.1", "known_error": "In our tests on 28 metals, its plasma frequencies missed the measured ones by 13% in the median and were mostly too high, most of all in the magnets Fe and FeSn, at 1.7 and 2.6 times the measured."}, "notes": ["BoltzTraP2 interpolated the bands from 6080 irreducible k-points. The sums over the Fermi surface are at 300 K, without spin–orbit coupling. The plasma frequency is Drude's, unscreened. All electrons are taken to have one mean free path λ, which isn't calculated. Correlations that make electrons heavier are left out."], "values": {"plasma_frequency_eV": 7.43, "rms_fermi_velocity_1e5_m_per_s": 11.6, "resistivity_times_mean_free_path_1e-16_ohm_m2": 10.7, "lowest_plasma_frequency_eV": 7.1, "highest_plasma_frequency_eV": 7.63, "resistivity_times_mean_free_path_along_best_axis_1e-16_ohm_m2": 10.4, "resistivity_times_mean_free_path_along_worst_axis_1e-16_ohm_m2": 11.2}, "structure": {"cell": {"a": 9.001, "b": 4.148, "c": 11.341, "beta": 96.93}, "sites": [["Ag", "4i", 0.0747, 0, 0.7703], ["Ag", "4i", 0.2404, 0, 0.316], ["Ag", "4i", 0.3093, 0, 0.0744], ["Ag", "4i", 0.4449, 0, 0.6108], ["Zn", "4i", 0.1441, 0, 0.5398], ["Zn", "4i", 0.3843, 0, 0.8408], ["Ga", "2a", 0, 0, 0]], "relaxed_in": "r²SCAN", "starting_structure": "a calculated one from the Alexandria database"}, "ground_state": {"method": "r²SCAN", "program": "dft", "energy_above_hull_meV_per_atom": 33, "magnetic_order": "none"}, "notes_on_the_results": {"notes": ["The plasma frequency is 7.63 eV at 13° from the normal to the ab plane, 7.55 along b and 7.10 at 13° from a, with a root mean square of 7.43. On their own k-mesh, these sums have 0.26 states per eV and atom at the Fermi level.", "The resistivity times λ is 10.4 × 10⁻¹⁶ Ω m² along b, 10.5 at 4° from [101] and 11.2 at 17° from [10−1], with a harmonic mean of 10.7."]}, "run_times": {"this_property": ["r²SCAN single point with band energies, 18 runs (13 atoms, 225 k-points): from 16 s (bands at 111 k-points) to 45 s (bands at 698 k-points) on 16 vCPUs (AMD EPYC), summing to 9.3 min.", "BoltzTraP2, band interpolation and Boltzmann transport, 4 runs (13 atoms): from 17 s (8 bands, 290 irreducible k-points) to 55 s (8 bands, 2,093 irreducible k-points) on 4 vCPUs (Intel Xeon), summing to 1.8 min.", "BoltzTraP2, band interpolation and Boltzmann transport (13 atoms, 8 bands, 6,080 irreducible k-points): 1.9 min on 32 vCPUs (AMD EPYC).", "Together these used 3.6 vCPU-hours."]}}